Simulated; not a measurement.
{"series": "Exchange of hydroxide, oxide or water for C₂H₂O₄, to give W(VI) with 1 × oxalate, at a net charge of q", "what_changes": "the net charge q, by protons", "about": "These values are gathered from the members' own records, and the series may have further members that aren't given here. A pair of members is compared in the methods that have both. The methods disagree on it if two put it in opposite orders, each by more than any stated margin, and it's otherwise too close to tell if one is within that margin. Signs are counted likewise. A percentage is null where the mean size is within the margin. Agreement between methods doesn't show that they're right.", "quantities": [{"quantity": "log₁₀ K of exchange, with 12 outer waters", "methods_and_checks": ["Single points in def2-TZVPD and SMD water, with any CCSD(T) in a local approximation (DLPNO) and near its basis limit, on B3LYP-D4's structures and vibrations of the lowest forms that a learned potential proposed, at 25 °C. Any CCSD(T) has ωB97M-V's outer waters. All methods share their arrangements, which scatter by about 6 kJ/mol a solute, so small differences between members may be chance. We found too few measured constants of this sort to check it. As a rough guide, this is the check of our binding constants. Against 553 binding constants that were measured, or follow from measured constants, ωB97M-V's values with 12 outer waters were 2.5 powers of ten off on average (50% of their mean size), with a mean error of +1.8.", "The local approximation can err more for a metal's oxo ions than for other species. On seven such reactions it was within 0.04 eV of canonical CCSD(T) for four, and off by 1.0, 2.2 and 2.3 powers of ten for the rest, the last being for HMnO₄'s pKa with no outer waters, which it puts at −2.0 against the canonical −4.3 (about 50% off)."], "members": [{"member": "q = 0", "note": "[WO₂(OH)₂(H₂O)₂] + C₂H₂O₄ ⇌ [WO(C₂O₄)(OH)₂(H₂O)] + 2 H₂O. Its record lists a doubt.", "ωB97M-V": 3.8, "PBE0-D3(BJ)": 5.7, "r²SCAN-D4": 4.5}, {"member": "q = −1", "note": "[WO₃(OH)]⁻ + C₂H₂O₄ ⇌ [WO₂(C₂O₄)(OH)(H₂O)]⁻. Its record lists a doubt.", "ωB97M-V": 11.6, "PBE0-D3(BJ)": 8.6, "r²SCAN-D4": 10.2, "CCSD(T)": 10.5}, {"member": "q = −2", "note": "[WO₄]²⁻ + C₂H₂O₄ ⇌ [WO₂(C₂O₄)(OH)₂]²⁻.", "ωB97M-V": 12.6, "PBE0-D3(BJ)": 9.1, "r²SCAN-D4": 10.7, "CCSD(T)": 11.0}]}, {"quantity": "log₁₀ K of exchange, with no outer waters", "methods_and_checks": ["Single points in def2-TZVPD and SMD water, with any CCSD(T) in a local approximation (DLPNO) and near its basis limit, on B3LYP-D4's structures and vibrations of the lowest forms that a learned potential proposed, at 25 °C. Each species' form was chosen by ωB97M-V, allowing for outer waters, and so needn't be its lowest without them, or in another method. We found too few measured constants of this sort to check it. As a rough guide, this is the check of our binding constants. Against 553 binding constants that were measured, or follow from measured constants, ωB97M-V's values with no outer waters were 9.3 powers of ten off on average (185% of their mean size), with a mean error of +9.3.", "The local approximation can err more for a metal's oxo ions than for other species. On seven such reactions it was within 0.04 eV of canonical CCSD(T) for four, and off by 1.0, 2.2 and 2.3 powers of ten for the rest, the last being for HMnO₄'s pKa with no outer waters, which it puts at −2.0 against the canonical −4.3 (about 50% off)."], "members": [{"member": "q = 0", "note": "[WO₂(OH)₂(H₂O)₂] + C₂H₂O₄ ⇌ [WO(C₂O₄)(OH)₂(H₂O)] + 2 H₂O. Its record lists a doubt.", "ωB97M-V": 4.8, "PBE0-D3(BJ)": 5.2, "r²SCAN-D4": 5.1, "LC-ωPBE-D3(BJ)": 5.7}, {"member": "q = −1", "note": "[WO₃(OH)]⁻ + C₂H₂O₄ ⇌ [WO₂(C₂O₄)(OH)(H₂O)]⁻. Its record lists a doubt.", "ωB97M-V": 10.6, "PBE0-D3(BJ)": 9.1, "r²SCAN-D4": 10.7, "LC-ωPBE-D3(BJ)": 10.6, "CCSD(T)": 9.5}, {"member": "q = −2", "note": "[WO₄]²⁻ + C₂H₂O₄ ⇌ [WO₂(C₂O₄)(OH)₂]²⁻.", "ωB97M-V": 15.9, "PBE0-D3(BJ)": 14.1, "r²SCAN-D4": 15.9, "LC-ωPBE-D3(BJ)": 16.1, "CCSD(T)": 14.2}]}, {"quantity": "the product's shortest bond from the centre to that ligand, in Å", "methods_and_checks": ["B3LYP-D4 in C-PCM water, with no outer waters. Each species' form was chosen by ωB97M-V, allowing for outer waters, and so needn't be its lowest without them, or in another method."], "members": [{"member": "q = 0", "note": "In [WO(C₂O₄)(OH)₂(H₂O)].", "B3LYP-D4": 2.032}, {"member": "q = −1", "note": "In [WO₂(C₂O₄)(OH)(H₂O)]⁻.", "B3LYP-D4": 2.07}, {"member": "q = −2", "note": "In [WO₂(C₂O₄)(OH)₂]²⁻.", "B3LYP-D4": 2.234}]}]}